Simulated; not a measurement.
{"formula": "Sr3Fe2PtO9", "space_group": "P-3m1", "property": "magnetic ground state among collinear orders", "method": {"name": "r²SCAN+U (U = 2.5 eV on Fe)", "program": "dft", "known_error": "On oxides and halides with a U in our tests, it told rightly whether a magnet has a net moment or is an antiferromagnet in 158 of 184, missed measured ordered moments by 0.3 μB on average, and gave an order to 10 of 11 that really have none. Its competing phases and elements may have used one too. Put on one zero, their energies agreed within 0.13 meV per atom in nine of ten, but about one magnetic run in fifty ended in another state."}, "notes": ["The moments are spins alone, and a site's is that within a sphere whose radius is about 0.4 of its atom's shortest bond.", "A label such as O1 counts that element's sites, in the structure's order.", "The values with spin–orbit coupling rest on a further run, with no atom moved and the spins started along c. All the others leave it out.", "Moments that are too large can reverse the polarisation's sign, as they do in iron.", "The magnetic orders were compared without spin–orbit coupling, which is strong on Pt, and can change which is lowest."], "caution": "Some of these results are doubtful; see the notes after them.", "values": {"magnetic_order": "ferromagnetic", "kind_of_order_is_decided_in_this_method": false, "net_moment_μB_per_formula_unit": 9.81, "magnetisation_T": 0.64, "site_moments_μB": {"Fe": 3.69, "Pt": 0.43, "O1": 0.07, "O2": 0.16}, "spin_polarisation_at_fermi_level_percent": -67, "with_spin_orbit": {"sizes_of_spin_moments_μB": {"Fe": 3.7, "Pt": 0.35, "O": 0.11}, "net_spin_moment_μB_per_formula_unit": 9.6}, "without_it_on_the_same_k_points": {"sizes_of_spin_moments_μB": {"Fe": 3.7, "Pt": 0.44, "O": 0.13}, "net_spin_moment_μB_per_formula_unit": 9.88}, "list_of_orders": [{"order": "parallel spins", "energy_meV_per_magnetic_atom": 0}, {"order": "spins opposed in none of the Fe–Fe pairs at 3.86 Å and half of the Fe–Pt pairs at 3.94 Å (0.3 μB on Pt)", "energy_meV_per_magnetic_atom": 13.0}, {"order": "spins opposed in 1/6 of the Fe–Fe pairs at 3.86 Å and 1/6 of the Fe–Pt pairs at 3.94 Å", "energy_meV_per_magnetic_atom": 23}, {"order": "spins opposed in all of the Fe–Fe pairs at 3.86 Å and all of the Fe–Pt pairs at 3.94 Å (0.3 μB on Pt)", "energy_meV_per_magnetic_atom": 148}]}, "structure": {"cell": {"a": 5.523, "c": 6.797}, "sites": [["Sr", "1a", 0, 0, 0], ["Sr", "2d", "1/3", "2/3", 0.3313], ["Fe", "2d", "1/3", "2/3", 0.8394], ["Pt", "1b", 0, 0, 0.5], ["O", "3e", 0.5, 0, 0], ["O", "6i", 0.1675, 0.8325, 0.6679]], "relaxed_in": "r²SCAN+U (U = 2.5 eV on Fe)", "starting_structure": "a calculated one from the Alexandria database"}, "ground_state": {"method": "r²SCAN+U", "program": "dft", "energy_above_hull_meV_per_atom": 24}, "notes_on_the_results": {"notes": ["By their coarse meshes of k-points, the list's energies can be several meV off.", "The polarisation is averaged over about 0.1 eV, and is negative since it favours the minority spin.", "The magnetic order is undecided, since the lowest states are too close to rank with confidence. One of them has opposed spins and no net moment, and the values are for another. The pairs that O bridges at over 140° are Fe–O–Fe at 3.86 Å (180°); and Fe–O–Pt at 3.94 Å (179°).", "This is the lowest state found from 16 collinear starts. The list's distances and energies, per Fe or Pt atom, are from rougher runs with fewer k-points, on the structure relaxed from parallel spins. With the two compared states relaxed and with the full k-points, the best other state (spins opposed in all of the Fe–Fe pairs at 3.86 Å and none of Fe–Pt at 3.94 Å) lies within 0.1 meV per Fe or Pt atom of it. The list leaves out further states, from +36 up.", "The electrons with a U may settle in several states, and this is the lowest that a search found in this cell.", "The ground state's Fermi level lies about 0.7 eV below a gap of about 0.6 eV, with 2 holes between them for every 15 atoms. It isn't a half-metal: the minority spin has a gap of 1.15 eV, but the Fermi level lies 0.20 eV below it.", "The crystal comes out as a metal with its U, which suits insulators: a U favours moments, and an order of charges or orbitals that would open a gap can be missed."]}}